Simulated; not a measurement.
{"series": "Cl adatoms on faces of Pt", "what_changes": "the face", "about": "These values are gathered from the members' own records, and the series may have further members that aren't given here. A pair of members is compared in the methods that have both. The methods disagree on it if two put it in opposite orders, each by more than any stated margin, and it's otherwise too close to tell if one is within that margin. Signs are counted likewise. A percentage is null where the mean size is within the margin. Agreement between methods doesn't show that they're right.", "quantities": [{"quantity": "barrier for hopping, in the easiest direction, in eV", "methods_and_checks": ["Plane-wave PAW in the DFT code. Sites and paths were searched on a learned potential that was corrected to each member's first method, and were converged in every semilocal one, while any hybrid's values are single points. A barrier for hopping is the highest saddle on the lowest route that was found from the adatom's lowest site to a copy of it, less that site's energy. On flat faces, mostly of metals, r²SCAN+rVV10's barriers have a median error of 26% against 87 measurements, which misses our mark of 20%."], "members": [{"member": "Pt(100)", "r²SCAN+rVV10": 0.258, "PBEsol": 0.217, "RPBE": 0.287}, {"member": "Pt(111)", "note": "Its own record lists a doubt.", "r²SCAN+rVV10": 0.306, "PBEsol": 0.369, "RPBE": 0.162}], "agreement": {"margin": 0.02, "all methods": {"on_each_member's_sign": {"agree": 2, "disagree": 0}, "on_each_pair's_order": {"agree": 0, "disagree": 1}}, "PBEsol against r²SCAN+rVV10": {"on_each_member's_sign": {"agree": 2, "disagree": 0}, "on_each_pair's_order": {"agree": 1, "disagree": 0}, "mean_difference": 0.011, "mean_absolute_difference_as_percent_of_the_mean_size": 18.4, "mean_absolute_difference_in_changes_between_members_as_percent_of_their_mean_size": 216.7}, "RPBE against r²SCAN+rVV10": {"on_each_member's_sign": {"agree": 2, "disagree": 0}, "on_each_pair's_order": {"agree": 0, "disagree": 1}, "mean_difference": -0.0575, "mean_absolute_difference_as_percent_of_the_mean_size": 30.7, "mean_absolute_difference_in_changes_between_members_as_percent_of_their_mean_size": 360.4}}}, {"quantity": "adsorption energy, in eV", "methods_and_checks": ["Plane-wave PAW in the DFT code. Sites and paths were searched on a learned potential that was corrected to each member's first method, and were converged in every semilocal one, while any hybrid's values are single points. An adsorption energy is from the clean slab and the free atom, and is negative where the atom binds. Against 26 measured adsorption energies of metal atoms, nearly all on metals, r²SCAN+rVV10's median error is 26% (0.53 eV; always guessing the measured median gives 15%), and it binds too strongly in 21. That misses our mark of 10%."], "members": [{"member": "Pt(100)", "r²SCAN+rVV10": -3.478, "PBEsol": -3.527, "RPBE": -2.775}, {"member": "Pt(111)", "note": "Its own record lists a doubt.", "r²SCAN+rVV10": -2.995, "PBEsol": -3.073, "RPBE": -2.301}], "agreement": {"margin": 0.02, "all methods": {"on_each_member's_sign": {"agree": 2, "disagree": 0}, "on_each_pair's_order": {"agree": 1, "disagree": 0}}, "PBEsol against r²SCAN+rVV10": {"on_each_member's_sign": {"agree": 2, "disagree": 0}, "on_each_pair's_order": {"agree": 1, "disagree": 0}, "mean_difference": -0.0635, "mean_absolute_difference_as_percent_of_the_mean_size": 2.0, "mean_absolute_difference_in_changes_between_members_as_percent_of_their_mean_size": 6.0}, "RPBE against r²SCAN+rVV10": {"on_each_member's_sign": {"agree": 2, "disagree": 0}, "on_each_pair's_order": {"agree": 1, "disagree": 0}, "mean_difference": 0.699, "mean_absolute_difference_as_percent_of_the_mean_size": 21.6, "mean_absolute_difference_in_changes_between_members_as_percent_of_their_mean_size": 1.9}}}]}